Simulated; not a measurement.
{"formula": "Co4Ni7Rh", "space_group": "P-1", "property": "relaxed structure and formation energy", "method": {"name": "r²SCAN", "program": "dft", "known_error": "On magnetic metals in our tests, it missed measured formation enthalpies by 0.08 eV per atom and volumes by 2% on average. Its competing phases and elements may have used any of our builds. Put on one zero, their energies agreed within 0.13 meV per atom in nine of ten, but about one magnetic run in fifty ended in another state."}, "notes": ["A learned potential took the relaxation's first steps, and DFT finished it. No distortion of lower symmetry was looked for, except any that an order of spins or orbitals brings, so the crystal may be unstable against one.", "The hull is built from a list of measured and predicted phases of these elements, in the same method. Most of those were relaxed by a learned potential and then loosely by DFT, which in a few left the potential's cell as it was.", "In our tests the cohesive energies of 22 transition metals missed by 0.4 eV per atom on average, and a compound carries its elements' errors in proportion.", "The states at the Fermi level are averaged over about 0.1 eV.", "A label such as Co1 counts that element's sites, in the structure's order.", "The formation energy is relative to ferromagnetic fcc Co (lower in r²SCAN than its usual form), ferromagnetic fcc Ni and fcc Rh.", "Our list of phases has no other structure of this formula, so none was compared.", "r²SCAN puts the magnetic metals Cr, Fe and Co too low in energy beside many of their compounds, so one that has been made can seem unstable, most of all where that element is among its competing phases. In our tests, the formation energies of CoSb, Co₂P, Zr₂Co, HfCo₂, FeGe, FeSi and Cr₃Si lay about 0.1 to 0.2 eV per atom above measured ones, but those of Pt's alloys with Cr or Fe (CrPt₃, FePt, FePt₃ and Fe₃Pt) lay about as far below.", "The calculation leaves out spin–orbit coupling, which is strong on Rh, and can change or remove the moments, and with them the order and any gap.", "r²SCAN can give a metal moments that are too large, or that the real one lacks, and can choose the wrong order."], "structure": {"cell": {"a": 4.266, "b": 5.043, "c": 6.512, "alpha": 79.05, "beta": 72.68, "gamma": 89.78}, "sites": [["Co", "2i", 0.0037, 0.6681, 0.3391], ["Co", "2i", 0.4994, 0.0841, 0.6632], ["Ni", "1a", 0, 0, 0], ["Ni", "2i", 0.0006, 0.838, 0.6639], ["Ni", "2i", 0.4984, 0.4157, 0.337], ["Ni", "2i", 0.4991, 0.7571, 0.9994], ["Rh", "1c", 0, 0.5, 0]], "relaxed_in": "r²SCAN", "before_relaxation": {"source": "a calculated one from the Alexandria database", "space_group": "P-1", "cell": {"a": 4.332, "b": 5.064, "c": 6.617, "alpha": 79.13, "beta": 71.67, "gamma": 89.76}, "sites": [["Co", "2i", 0.0042, 0.6691, 0.3387], ["Co", "2i", 0.4986, 0.0848, 0.664], ["Ni", "1a", 0, 0, 0], ["Ni", "2i", 0.0024, 0.8378, 0.6627], ["Ni", "2i", 0.4954, 0.4149, 0.3387], ["Ni", "2i", 0.4984, 0.7561, 1], ["Rh", "1c", 0, 0.5, 0]]}}, "values": {"formation_energy_eV_per_atom": 0.001, "energy_above_hull_meV_per_atom": 18, "cohesive_energy_eV_per_atom": 4.74, "band_gap_eV": 0.0, "states_at_fermi_level_per_eV_per_atom": 0.88, "unenhanced_sommerfeld_coefficient_mJ_per_K2_per_mol_of_atoms": 2.07, "density_g_per_cm3": 9.49, "volume_Å3_per_atom": 10.92, "magnetic_order": "ferromagnetic", "kind_of_order_is_decided_in_this_method": true, "net_moment_μB_per_formula_unit": 13.47, "dimensions_of_bonding": 3, "is_polar": false, "nearest_neighbours_Å": {"Co–Co": 2.42, "Co–Ni": 2.42, "Ni–Ni": 2.43, "Ni–Rh": 2.5}, "neighbours": {"Co1": "3 Co (1 at 2.42, 1 at 2.46 and 1 at 2.48 Å), 8 Ni at 2.42 to 2.56 Å and 1 Rh at 2.52 Å [cuboctahedron]", "Co2": "3 Co (1 at 2.43, 1 at 2.46 and 1 at 2.48 Å) and 9 Ni at 2.44 to 2.53 Å [cuboctahedron]", "Ni1": "6 Ni (2 at 2.45, 2 at 2.47 and 2 at 2.48 Å), 4 Co (2 at 2.51 and 2 at 2.53 Å) and 2 Rh at 2.52 Å [cuboctahedron]", "Ni2 and Ni3": "6 Co at 2.42 to 2.56 Å, 5 Ni at 2.43 to 2.53 Å and 1 Rh at 2.50 to 2.54 Å [cuboctahedron]", "Ni4": "7 Ni at 2.45 to 2.59 Å, 3 Co (2 at 2.48 and 1 at 2.53 Å) and 2 Rh at 2.50 Å [cuboctahedron]", "Rh": "10 Ni (6 at 2.50, 2 at 2.52 and 2 at 2.54 Å) and 2 Co at 2.52 Å [cuboctahedron]"}, "lowest_mixture_of_other_formulas": [{"formula": "CoNi8", "space_group": "I4/mmm", "share_of_atoms": 0.446, "formation_energy_eV_per_atom": -0.007, "structure_is_from": "Alexandria"}, {"formula": "CoNi", "space_group": "Pmma", "share_of_atoms": 0.373, "formation_energy_eV_per_atom": -0.024, "structure_is_from": "our own calculations"}, {"formula": "Co7Rh6", "space_group": "R-3m", "share_of_atoms": 0.181, "formation_energy_eV_per_atom": -0.029, "structure_is_from": "our own calculations"}], "energy_above_that_mixture_meV_per_atom": 18}, "run_times": {"relaxation_and_ground_state": ["The learned potential PET-OMat, first guess at the structure, which DFT may not use (12 atoms): 11 s on 4 vCPUs (AMD EPYC).", "r²SCAN single point (12 atoms, 84 k-points, spin-polarised): 20 s on 4 vCPUs (AMD EPYC).", "r²SCAN single point, 55 runs: from 9 s (12 atoms, 384 k-points, light settings) to 4.0 min (12 atoms, 384 k-points, spin-polarised, light settings) on 16 vCPUs, summing to 41 min.", "r²SCAN relaxation, 4 runs (spin-polarised): from 30 s (12 atoms, 280 k-points, 5 steps) to 97 s (24 atoms, 160 k-points, 8 steps) on 16 vCPUs (AMD EPYC), summing to 5.0 min.", "r²SCAN single point with band energies, 3 runs (12 atoms, 700 k-points, spin-polarised): from 1.7 min (bands at 290 k-points) to 2.7 min (bands at 289 k-points) on 16 vCPUs (Intel Xeon), summing to 6.5 min.", "Together these used 14 vCPU-hours."]}}